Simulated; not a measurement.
{"formula": "CdSe", "space_group": "P6_3mc", "property": "the electronic permittivity and Born charges in a chosen functional, on the same structure", "method": {"name": "the electrons' response, starting from the crystal as relaxed in r²SCAN+rVV10", "program": "our DFT code", "settings": {"functional": "hse06"}, "run_in": "HSE06", "as_run": ["Our DFT code calculated the response to a field by perturbation theory in HSE06, on the structure from r²SCAN+rVV10."], "by_quantity": ["birefringence: HSE06, on the structure from r²SCAN+rVV10, of the electrons alone, at long wavelengths; in size", "electronic permittivity: HSE06, on the structure from r²SCAN+rVV10", "refractive index: HSE06, on the structure from r²SCAN+rVV10, of the electrons alone, at long wavelengths"], "in_general": "Perturbation theory in the chosen functional, with no U, gives the electrons' response to a uniform field, with local fields and exchange and correlation. The structure and magnetic order stay the ground state's, so a difference between functionals is the electrons' alone. Against about 20 crystals' measurements, the mean permittivity in PBEsol was typically 10% high, in r²SCAN 4% high and in HSE06 2% off, more at narrow gaps. Our DFT code, or in a repeat VASP, gives the permittivity and the Born charges, and our own scripts impose the crystal's symmetry and the charges' sum rule, and take square roots for the indices."}, "notes": ["Our DFT code calculated the response to a field by perturbation theory in HSE06, on the structure from r²SCAN+rVV10."], "structure": {"cell": {"a": 4.317, "c": 7.041}, "sites": [["Cd", "2b", "1/3", "2/3", 0], ["Se", "2b", "1/3", "2/3", 0.3759]], "relaxed_in": "r²SCAN+rVV10", "starting_structure": "a measured one from the Crystallography Open Database"}, "values": {"electronic_permittivity_in_HSE06": 5.96, "refractive_index_in_HSE06": 2.442, "birefringence_in_HSE06": 0.019}, "notes_on_the_results": {"notes": ["Electronic permittivity ε∞, with the ions held: 5.93 in the plane of a and b and 6.02 along c, with a mean of 5.96. Well below the gap and above the vibrations, the mean gives a refractive index of 2.442, and the birefringence is 0.019, with the higher index for a field along c.", "Born charges in e, as means over directions: Cd +2.20, Se −2.20."]}, "run_times": {"this_calculation": ["Our DFT code, HSE06 single point (4 atoms, 75 k-points): 9 s on 16 vCPUs (Intel Xeon).", "Our DFT code, HSE06 DFPT permittivity and Born charges with their ground state (4 atoms, 75 k-points, 600-point k-mesh for the field's response in a reduced basis, 18-point k-mesh for the exact exchange in that response): 3.7 min on 16 vCPUs (Intel Xeon).", "Together these used 62 vCPU-minutes."]}}